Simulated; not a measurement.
{"formula": "ScMg", "space_group": "Pm-3m", "property": "plasma frequency and Fermi velocity", "method": {"name": "r²SCAN", "program": "The DFT code and BoltzTraP2 26.3.1", "known_error": "In our tests on 28 metals, its plasma frequencies missed the measured ones by 13% in the median and were mostly too high, most of all in the magnets Fe and FeSn, at 1.7 and 2.6 times the measured."}, "notes": ["BoltzTraP2 interpolated the bands from 216 irreducible k-points. The sums over the Fermi surface are at 300 K, without spin–orbit coupling. The plasma frequency is Drude's, unscreened. All electrons are taken to have one mean free path λ, which isn't calculated. Correlations that make electrons heavier are left out.", "These are the figures of the magnetic order that is given, and can change much with that order."], "caution": "The crystal's structure or ground state is in some doubt; see the notes after the results.", "values": {"plasma_frequency_eV": 4.07, "rms_fermi_velocity_1e5_m_per_s": 3.79, "resistivity_times_mean_free_path_1e-16_ohm_m2": 12.9}, "structure": {"cell": {"a": 3.598}, "sites": [["Sc", "1a", 0, 0, 0], ["Mg", "1b", 0.5, 0.5, 0.5]], "relaxed_in": "r²SCAN", "starting_structure": "a calculated one from the Materials Project"}, "ground_state": {"method": "r²SCAN", "program": "dft", "energy_above_hull_meV_per_atom": 0, "magnetic_order": "antiferromagnetic", "kind_of_order_is_decided_in_this_method": false}, "notes_on_the_results": {"notes": ["The remaining notes are on the crystal's structure and ground state.", "The magnetic order is undecided, since the lowest states are too close to rank with confidence. DFT often gives a metal weak moments that the real one lacks, so this one's may not be real.", "In its magnetic order, a distortion strains the crystal by up to 0.8%, which is averaged out in the structure that is given."]}, "run_times": {"this_property": ["r²SCAN single point with band energies, 3 runs (4 atoms, 2,744 k-points, spin-polarised): from 9 s (bands at 216 k-points) to 13 s (bands at 90 k-points) on 16 vCPUs (AMD EPYC), summing to 34 s.", "BoltzTraP2, band interpolation and Boltzmann transport, 2 runs (4 atoms, 10 bands): 7 s (90 irreducible k-points) and 8 s (216 irreducible k-points) on 4 vCPUs (Intel Xeon).", "Together these used 10 vCPU-minutes."]}}